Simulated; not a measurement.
{"formula": "Ba3BiN", "space_group": "P6_3/mmc", "property": "lattice thermal conductivity", "of": {"temperature_K": 600}, "method": {"name": "the phonons' Boltzmann equation with three-phonon, four-phonon and isotope scattering, and wave-like tunnelling between branches, on forces from r²SCAN+rVV10", "program": "The DFT code, phono3py 4.13 and FourPhonon 1.3, with our own scripts for the force constants", "known_error": "In our tests near 300 K, some in PBEsol, crystals that were too anharmonic for this method or had imaginary modes came out at 0.3 to 4 times the measured value."}, "notes": ["The crystal is taken as perfectly ordered, and any mixing of its elements on one kind of site, as in a solid solution, would usually lower the conductivity, and greatly if their masses differ widely.", "Wavevectors q are in the reciprocal axes of the conventional cell.", "The vibrations are calculated without spin–orbit coupling, which can shift them with such heavy atoms.", "The remaining notes are on the crystal's structure and ground state.", "Without spin–orbit coupling, the gap in r²SCAN+rVV10 of a compound of Pb, Bi or Po can be far wider than the real one, as it is in PbTe and Bi₂Te₃.", "With spin–orbit coupling a gap in r²SCAN+rVV10 is usually too narrow, so it needn't be nearer the real one than the gap without."], "caution": "Some of these results are doubtful; see the notes after them.", "values": {"conductivity_W_per_m_K": null}, "structure": {"cell": {"a": 7.616, "c": 6.668}, "sites": [["Ba", "6h", 0.8413, 0.6826, 0.25], ["Bi", "2c", "1/3", "2/3", 0.25], ["N", "2a", 0, 0, 0]], "relaxed_in": "r²SCAN+rVV10", "starting_structure": "a calculated one from the Materials Project"}, "ground_state": {"method": "r²SCAN+rVV10", "program": "dft", "energy_above_hull_meV_per_atom": 0, "magnetic_order": "none"}, "notes_on_the_results": {"notes": ["The conductivity isn't settled, since at 600 K the calculated widths of its phonons are on average 10.0% of their frequencies, and we trust this perturbation theory only up to 8%. The fitted force constants give no imaginary phonon.", "The solution itself came to 0.76 W/(m K), as a mean over directions. That and the figures below may be far off, and count as no values. In our tests, crystals that were too anharmonic mostly came out at 0.4 to 0.9 times their measured conductivities, but CuI at 4 times. The force constants were fitted to the forces in 68 randomly displaced supercells, with Born charges found by perturbation theory with r²SCAN.", "By direction, the solution came to 0.46 W/(m K) in the plane of a and b, and 1.34 along c.", "The heat capacity is 1.22 MJ/(m³ K). In displacements as large as classical thermal motion's, the cubic forces are 24% of the harmonic ones. The strongest bonds set that figure, which says little of a loosely held atom. Over all the modes, most of which carry little heat, the phonons' widths are on average 10.0% of their frequencies. Four-phonon collisions make 23% of the scattering of those that carry the heat.", "Half of the heat is carried by phonons below 38 cm⁻¹, and nine tenths below 254, in a spectrum that reaches 446 and whose widest gap runs from 153 to 196. Half is carried by free paths of over 3.7 nm, in modes that hold 3.8% of the heat capacity. Half is carried by phonons that are faster than 1.8 km/s, and half by those that live longer than 2.5 ps. These medians follow whichever modes still carry the heat, so more scattering can raise them. Those figures are of the mean over directions. In the worst one, half of the heat is carried by modes that hold 0.51% of the heat capacity, and the carriers' velocities have a median component that way of 1.1 km/s, and their lifetimes a median of 4.7 ps. In the best, those are 3.8%, 2.0 km/s and 2.1 ps.", "By frequency, in steps of 50 cm⁻¹ from zero, the shares of the heat are 59, 23, 3, 0, 4, 5 and 2%, with 4% above 350. By branch, counted from the lowest at each wavevector, the first 6 carry 19, 19, 15, 3, 1 and 2%, and the other 24 together 41%.", "These are the 8 modes with the largest shares of the heat on this mesh of 891 wavevectors, each with its number of equivalent wavevectors, its frequency, speed and lifetime, and their joint share: branch 3 at q = (1/9, 0, 0), ×6, 17 cm⁻¹, 3.0 km/s, 18 ps, 4.3%; branch 2 at q = (1/9, 0, 1/11), ×12, 15 cm⁻¹, 2.1 km/s, 17 ps, 3.0%; branch 2 at q = (1/9, 0, 0), ×6, 11 cm⁻¹, 1.8 km/s, 30 ps, 2.6%; branch 3 at q = (1/9, 0, 1/11), ×12, 19 cm⁻¹, 2.4 km/s, 8.4 ps, 2.1%; branch 1 at q = (1/9, 1/9, 1/11), ×12, 18 cm⁻¹, 2.6 km/s, 7.0 ps, 1.7%; branch 1 at q = (2/9, 1/9, 1/11), ×24, 19 cm⁻¹, 2.6 km/s, 3.8 ps, 1.6%; branch 3 at q = (0, 0, 1/11), ×2, 16 cm⁻¹, 3.3 km/s, 18 ps, 1.4%; branch 1 at q = (1/3, 2/9, 2/11), ×24, 34 cm⁻¹, 2.9 km/s, 2.5 ps, 1.3%. The modes nearest Γ also stand for the longer waves that the mesh misses, so their shares, and those of the lowest frequencies, depend on the mesh. The four-phonon rates are sampled at random, so the lifetime and share of a mode that is scattered mostly that way can be far off.", "It would be 31% higher without four-phonon scattering, the same with one isotope of each element, and 3% lower by relaxation times, which treat every collision as resisting the flow. Tunnelling between modes gives 18% of it, or 0.14 W/(m K), which is left out of the shares of the heat above. Our own correction for the longest sound waves, which phono3py's mesh samples poorly, gives 6% of the conductivity. In grains of 100 nm, whose walls scatter every phonon, it is 0.70 W/(m K), or 92% as much. Of the heat in those grains, tunnelling aside, half is carried below 43 cm⁻¹ and nine tenths below 258, and the lowest three branches carry 49%. With the bulk crystal's tunnelling, the conductivity within such a grain is 0.41 W/(m K) along a, 0.41 along b and 1.27 along c. Tunnelling isn't calculated again for the mean values without four-phonon scattering, with one isotope of each element and in grains, but is held at 0.14 W/(m K).", "By the fitted force constants, the lowest optical mode at Γ is 34 cm⁻¹, moving the atoms mostly perpendicular to c, with 100% of its kinetic energy on Ba; and the lowest mode of the waves that double the cell, at M, is 14 cm⁻¹, moving the atoms mostly along c, with 96% of its kinetic energy on Ba. Under 40 cm⁻¹ the fit can be off by tens of cm⁻¹, and can hide a weak instability.", "At 600 K its phonons are strongly damped. Heat then also shifts their frequencies, which is left out, and can change the value by a third or more.", "A separate calculation of its harmonic spectrum, by frozen waves, found no imaginary mode at its own wavevectors.", "The remaining notes are on the crystal's structure and ground state.", "Learned potentials relaxed some other structures of this formula and put them higher, and DFT didn't calculate them, so one may still be lower."]}, "run_times": {"this_property": ["Drawing of randomly displaced supercells: 1 s on 4 vCPUs (AMD EPYC).", "r²SCAN+rVV10 single point, 72 runs: from 9 s (30 atoms, 2×2×2 k-mesh) to 37 s (50 atoms, 12 k-points) on 16 vCPUs (AMD EPYC), summing to 22 min.", "r²SCAN DFPT permittivity and Born charges with their ground state (10 atoms, 80 k-points, 252-point k-mesh for the density and further k-points of its own for the field's response): 51 s on 16 vCPUs (AMD EPYC).", "phono3py and FourPhonon, phonon Boltzmann transport with three-phonon scattering and randomly sampled four-phonon processes, after a fit of force constants to given forces (10 atoms, 891 three-phonon q-points): 2.2 min on 16 vCPUs (AMD EPYC).", "Together these used 6.7 vCPU-hours."]}}